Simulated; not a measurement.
{"formula": "CaAu5", "space_group": "F-43m", "property": "phonon-limited electrical resistivity", "method": {"name": "Harmonic phonons and their coupling to the electrons by linear response in r²SCAN, without spin–orbit coupling, and then the Boltzmann equation, whose result our own script scales to the converged plasma energy", "program": "our DFT code", "known_error": "In our tests it gave 0.35 to 1.6 times the measured resistivities of 37 compounds, and typically 0.85 times."}, "notes": ["The mesh of phonons stands for a supercell 11 Å wide. The electrons' smearing of 0.4 eV, with which the phonons were calculated, can hide a weak charge-density wave. For the sums over the Fermi surface, the phonons and their coupling were interpolated onto a much denser mesh.", "Spin–orbit coupling is left out, which may matter with Au.", "In our tests on 20 superconductors, λ in r²SCAN was typically 1.5 times the value inferred from experiment."], "caution": "Some of these results are doubtful; see the notes after them.", "values": {"resistivity_300K_microohm_cm": 31, "resistivity_rise_300K_percent_per_K": 0.34, "resistivity_77K_microohm_cm": 7.5, "resistivity_of_8nm_wire_along_best_of_three_axes_300K_microohm_cm": null, "current_weighted_mean_free_path_300K_nm": 6.9, "drude_lifetime_300K_fs": 7.7, "electronic_thermal_conductivity_by_wiedemann_franz_300K_W_per_m_K": 24, "plasma_energy_eV": 4.5, "root_mean_square_fermi_speed_1e6_m_per_s": 0.79, "states_of_both_spins_at_fermi_level_per_eV_per_atom": 0.25, "electron_phonon_coupling_lambda": 0.53, "transport_electron_phonon_coupling": 0.53, "phonon_energy_below_which_half_of_the_transport_coupling_lies_meV": 4.1, "phonon_energy_below_which_half_of_the_resistivity_at_77K_lies_meV": 4.1}, "structure": {"cell": {"a": 7.794}, "sites": [["Ca", "4a", 0, 0, 0], ["Au", "4c", 0.25, 0.25, 0.25], ["Au", "16e", 0.6247, 0.6247, 0.6247]], "relaxed_in": "r²SCAN", "starting_structure": "a calculated one from the Materials Project"}, "ground_state": {"method": "r²SCAN", "program": "our DFT code", "energy_above_hull_meV_per_atom": 1, "magnetic_order": "none"}, "notes_on_the_results": {"notes": ["In μΩ cm, the resistivity is 1207 times the transport coupling, λ_tr, over the square of the plasma energy in eV, times 0.99 for how fully 300 K excites the phonons, and times 1.00 for the rest: the current favours the states that scatter least, and the bands change within kT of the Fermi level. The rise with temperature and the value at 77 K are by Ziman's formula, which at 77 K lay 10 to 80% above the full Boltzmann equation in our tests.", "A square wire 8 nm wide along an edge of the cubic cell would have 55.6 μΩ cm, if its walls scatter every electron diffusely. That isn't converged, so it isn't among the values.", "The mean free path isn't scaled to the converged plasma energy, and its convergence with the mesh for the Fermi surface wasn't checked. With an eighth of the points on the mesh for the Fermi surface, the resistivity comes out 2% higher, and the wire's differs by 75%. The full mesh's density of states is within 3% of the converged one. The phonons' own mesh wasn't refined.", "The remaining notes are on the crystal's structure and ground state.", "Only estimates put some other structures of this formula higher, so one may still be lower. They rest partly on a stored DFT result in VASP's r²SCAN+rVV10, shifted by a fit to the scale of our DFT code's r²SCAN, and partly on a structure that a learned potential relaxed, and DFT didn't."]}, "run_times": {"this_property": ["Our DFT code, r²SCAN single point, 2 runs (6 atoms): 6 s (4×4×4 k-mesh) and 8 s (9×9×9 k-mesh) on 4 vCPUs (AMD EPYC).", "Our DFT code, r²SCAN relaxation (6 atoms, 7×7×7 k-mesh, 2 steps): 10 s on 4 vCPUs (AMD EPYC).", "Our DFT code, r²SCAN DFPT electron–phonon coupling with its ground state, Boltzmann resistivity and Eliashberg equations (6 atoms, 6×6×6 k-mesh, 2×2×2 q-mesh, 16×16×16 fine k- and q-mesh): 15 min on 16 vCPUs (AMD EPYC).", "Together these used 4.1 vCPU-hours."]}}